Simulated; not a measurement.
{"formula": "K3MnH5", "space_group": "I4/mcm", "property": "Bader charges", "method": {"name": "r²SCAN, with Bader's analysis of the density", "program": "our DFT code", "known_error": "In our tests on over 100 crystals, our DFT code's and VASP's mean charges of an element differed by 0.01 e in the median, and by about 0.3 e at most, in perchlorates, where our DFT code's match a calculation with all the electrons."}, "notes": ["Sites are numbered by element in the order of the structure's list, and are given only where an element's atoms differ by 0.05 e or more.", "A Bader charge is not an oxidation state: in a salt it's usually smaller, and in an alloy it also counts how the atoms share the space.", "Our own script averages the atoms' charges, and gives any maximum of the density on a bond between two like atoms of a non-metal or metalloid to those atoms.", "The remaining notes are on the crystal's structure and ground state.", "r²SCAN can choose the wrong magnetic order, or give one to a crystal that really has none."], "caution": "The crystal's structure or ground state is in some doubt; see the notes after the results.", "values": {"mean_charges_e": {"K": 0.8, "Mn": 0.97, "H": -0.67}, "charges_of_unlike_sites_e": {"H1": -0.77, "H2": -0.65}, "mean_basin_volumes_Å3": {"K": 22.5, "Mn": 18.3, "H": 15.8}}, "structure": {"cell": {"a": 7.532, "c": 11.615}, "sites": [["K", "4a", 0, 0, 0.25], ["K", "8h", 0.182, 0.682, 0], ["Mn", "4b", 0, 0.5, 0.25], ["H", "4c", 0, 0, 0], ["H", "16l", 0.1297, 0.6297, 0.3434]], "relaxed_in": "r²SCAN", "starting_structure": "a calculated one from the Materials Project"}, "ground_state": {"method": "r²SCAN", "program": "our DFT code", "energy_above_hull_meV_per_atom": 0, "magnetic_order": "antiferromagnetic"}, "notes_on_the_results": {"notes": ["The remaining notes are on the crystal's structure and ground state.", "Without a U, the gap in r²SCAN of a compound with moments on an open d shell can be several times too narrow."]}, "run_times": {"this_property": ["Our DFT code, r²SCAN single point with Bader charges (18 atoms, 5×5×5 k-mesh, spin-polarised): 20 s on 16 vCPUs (AMD EPYC)."]}}